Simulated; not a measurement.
{"formula": "Tl2CrHf2S6", "space_group": "C2/m", "property": "orbital make-up of the electronic states", "method": {"name": "r²SCAN, with Löwdin's projections of the states", "program": "our DFT code", "known_error": "In our tests on 61 crystals, our DFT code and VASP agreed within 0.05 eV on a centre and 1 point on a share nine times in ten, but another choice of orbitals often changes a share by 10 to 60% of itself, and typically moves a centre by 0.1 eV, or by 0.3 for an early metal's d and 0.7 for a metal's p."}, "notes": ["Our DFT code projects the states on free atoms' orbitals, made orthogonal by Löwdin's method, and our own script averages over energy, so counts and shares are approximate.", "A shell's centre is the mean energy of the middle 80% of its filled states, over all its element's atoms, and its marks are the means around their 10% and 90% points. Its count includes its share of the bonds, so a formally empty shell has one too.", "Energies are from the valence-band top, and states are counted down to −17 eV. A shell may have gaps between its marks, so its centre is a mean and needn't be a level. Weight in a distant band can pull a mark far out, and the centre too.", "The shares of the highest filled and the lowest empty state are means over any states that are degenerate with them. Those within 0.3 eV can differ, since a flatter band nearby can outweigh that state.", "The rest of the states lies in shells that aren't named, such as most elements' outer s, or in no orbital, as between the atoms. Most metals' empty p shells aren't projected on, so their neighbours' counts and shares take in part of that weight.", "These states are calculated without spin–orbit coupling, which would split Hf 5d and Tl 6p.", "The remaining notes are on the crystal's structure and ground state.", "r²SCAN can choose the wrong magnetic order, or give one to a crystal that really has none."], "caution": "The crystal's structure or ground state is in some doubt; see the notes after the results.", "values": {"filled_shells": {"Tl 6s": {"electrons_per_atom": 1.9, "centre_eV": -5.85, "lower_mark_eV": -7.6, "upper_mark_eV": -2.8}, "Tl 6p": {"electrons_per_atom": 0.9, "centre_eV": null, "lower_mark_eV": null, "upper_mark_eV": -2.5}, "Cr 3d": {"electrons_per_atom": 4.7, "centre_eV": -2.41, "lower_mark_eV": -4.9, "upper_mark_eV": -0.7}, "Hf 5d": {"electrons_per_atom": 2.6, "centre_eV": null, "lower_mark_eV": null, "upper_mark_eV": -2.9}, "S 3p": {"electrons_per_atom": 4.7, "centre_eV": -4.01, "lower_mark_eV": -5.9, "upper_mark_eV": -2.4}}, "shares_within_0.3_eV_of_the_valence_band_top_percent": {"Cr 3d": 53, "S 3p": 23, "Hf 5d": 11, "Tl 6p": 7, "Tl 6s": 1, "the rest": 6}, "shares_within_0.3_eV_of_the_conduction_band_bottom_percent": {"Hf 5d": 39, "Cr 3d": 25, "Tl 6p": 15, "S 3p": 12, "the rest": 9}, "shares_of_the_highest_filled_state_percent": {"Cr 3d": 50, "S 3p": 27, "Hf 5d": 16, "Tl 6p": 3, "Tl 6s": 1, "the rest": 4}, "shares_of_the_lowest_empty_state_percent": {"Cr 3d": 38, "Tl 6p": 26, "Hf 5d": 16, "S 3p": 8, "the rest": 12}}, "structure": {"cell": {"a": 6.341, "b": 11.067, "c": 7.908, "beta": 105.03}, "sites": [["Tl", "4g", 0, 0.1638, 0], ["Cr", "2c", 0, 0, 0.5], ["Hf", "4h", 0, 0.3301, 0.5], ["S", "4i", 0.2675, 0, 0.3224], ["S", "8j", 0.2348, 0.1689, 0.6904]], "relaxed_in": "r²SCAN", "starting_structure": "a calculated one from the Alexandria database"}, "ground_state": {"method": "r²SCAN", "program": "our DFT code", "energy_above_hull_meV_per_atom": 12, "magnetic_order": "antiferromagnetic"}, "notes_on_the_results": {"notes": ["Part of Tl 6p lies far down, among the s bands, which pull its lower mark down to −14.0 eV, and can pull its centre too, which comes out at −6.51 eV, so neither is given as a value.", "Part of Hf 5d lies far down, among the s bands, which pull its lower mark down to −13.1 eV, and can pull its centre too, which comes out at −5.33 eV, so neither is given as a value.", "The remaining notes are on the crystal's structure and ground state.", "Calculated moments can open a gap as narrow as this crystal's in one that is really a metal, as r²SCAN's do in TaSe₂, though a real gap may also be wider."]}, "run_times": {"this_property": ["Our DFT code, r²SCAN single point with density of states (22 atoms, 60 k-points, 360-point k-mesh for the density of states, spin-polarised): 2.7 min on 16 vCPUs (Intel Xeon)."]}}